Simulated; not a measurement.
{"formula": "Sr5Au2O8", "space_group": "I4/mmm", "property": "orbital make-up of the electronic states", "method": {"name": "r²SCAN, with Löwdin's projections of the states", "program": "our DFT code", "known_error": "In our tests on 61 crystals, our DFT code and VASP agreed within 0.05 eV on a centre and 1 point on a share nine times in ten, but another choice of orbitals often changes a share by 10 to 60% of itself, and typically moves a centre by 0.1 eV, or by 0.3 for an early metal's d and 0.7 for a metal's p."}, "notes": ["Our DFT code projects the states on free atoms' orbitals, made orthogonal by Löwdin's method, and our own script averages over energy, so counts and shares are approximate.", "A shell's centre is the mean energy of the middle 80% of its filled states, over all its element's atoms, and its marks are the means around their 10% and 90% points. Its count includes its share of the bonds, so a formally empty shell has one too.", "What a shell has below the lowest energy that is counted, as in the 2s bands of N, O and F, is left out, so its count can be short.", "Energies are from the valence-band top, and states are counted down to −12 eV. A shell may have gaps between its marks, so its centre is a mean and needn't be a level. Weight in a distant band can pull a mark far out, and the centre too.", "The shares of the highest filled and the lowest empty state are means over any states that are degenerate with them. Those within 0.3 eV can differ, since a flatter band nearby can outweigh that state.", "The rest of the states lies in shells that aren't named, such as most elements' outer s, or in no orbital, as between the atoms. Most metals' empty p shells aren't projected on, so their neighbours' counts and shares take in part of that weight.", "The empty d shell of Sr is projected on for the shares, and not for the counts.", "The d shell of Sr is wide enough to take in part of the neighbours' states, so its weight in the filled states can be too high.", "These states are calculated without spin–orbit coupling, which would split Au 5d.", "The remaining notes are on the crystal's structure and ground state.", "In our tests on compounds of Rh, Ir, Pd, Pt or Au with oxygen or a halogen, the gap in r²SCAN was typically 30 to 50% narrower than HSE06's, which may itself be too wide."], "structure": {"cell": {"a": 8.315, "c": 6.526}, "sites": [["Sr", "2a", 0, 0, 0], ["Sr", "8h", 0.2774, 0.2774, 0], ["Au", "4d", 0, 0.5, 0.25], ["O", "16n", 0, 0.2565, 0.2385]], "relaxed_in": "r²SCAN", "starting_structure": "a calculated one from the Materials Project"}, "values": {"filled_shells": {"Au 5d": {"electrons_per_atom": 8.8, "centre_eV": -4.28, "lower_mark_eV": -5.6, "upper_mark_eV": -0.9}, "O 2p": {"electrons_per_atom": 5.2, "centre_eV": -2.03, "lower_mark_eV": -4.9, "upper_mark_eV": -0.6}}, "shares_within_0.3_eV_of_the_valence_band_top_percent": {"O 2p": 75, "Au 5d": 20, "Sr 4d": 2, "the rest": 2}, "shares_within_0.3_eV_of_the_conduction_band_bottom_percent": {"O 2p": 37, "Au 5d": 36, "Sr 4d": 13, "the rest": 14}, "shares_of_the_highest_filled_state_percent": {"O 2p": 74, "Au 5d": 23, "the rest": 2}, "shares_of_the_lowest_empty_state_percent": {"Au 5d": 35, "O 2p": 33, "Sr 4d": 16, "the rest": 16}}, "ground_state": {"method": "r²SCAN", "program": "our DFT code", "energy_above_hull_meV_per_atom": 0, "magnetic_order": "none"}, "run_times": {"this_property": ["Our DFT code, r²SCAN single point with density of states, 2 runs (15 atoms, 5×5×5 k-mesh, 11×11×11 k-mesh for the density of states): 16 to 22 s each on 16 vCPUs (AMD EPYC).", "Of these, the runs added for the analysis of the shells (methods run: r²SCAN) used 5.9 vCPU-minutes.", "Of these, the runs added for the analysis of the band edges (methods run: r²SCAN) used 4.3 vCPU-minutes.", "A calculation may also rest on runs that weren't added for it."]}}